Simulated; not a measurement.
{"formula": "Cu2ZnGeS4", "space_group": "I-4", "property": "relaxed structure and ground state", "method": {"name": "SCAN", "program": "VASP 6.6.1", "in_general": "The crystal is relaxed with density functional theory in VASP, a plane-wave PAW code, using SCAN, a meta-GGA functional, with spin. DFT starts from a learned potential's guess (PET-MAD or PET-OMat) where that lies near the starting structure, and from the starting structure too where the guess goes far. A few collinear magnetic orders are tried wherever a moment survives, and the relaxation keeps the starting symmetry unless such an order lowers it. All this is at 0 K, for perfectly ordered crystals, without zero-point energy, spin–orbit coupling, a Hubbard U or long-range dispersion forces. VASP gives the energies, forces and stresses, and our own optimiser moves the atoms and the cell, with the stress corrected for the finite cutoff."}, "structure": {"cell": {"a": 5.295, "c": 10.514}, "sites": [["Cu", "2a", 0, 0, 0], ["Cu", "2c", 0, 0.5, 0.25], ["Zn", "2b", 0, 0, 0.5], ["Ge", "2d", 0, 0.5, 0.75], ["S", "8g", 0.2433, 0.2486, 0.8734]], "relaxed_in": "SCAN", "starting_structure": "a calculated one from the Materials Cloud three-dimensional crystals database, as copied in the data set Massive Atomic Diversity", "before_relaxation": {"space_group": "I-4", "cell": {"a": 5.267, "c": 10.484}, "sites": [["Cu", "2a", 0, 0, 0], ["Cu", "2c", 0, 0.5, 0.25], ["Zn", "2b", 0, 0, 0.5], ["Ge", "2d", 0, 0.5, 0.75], ["S", "8g", 0.2442, 0.2461, 0.8736]]}}, "values": {"volume_Å3_per_atom": 18.42, "density_g_per_cm3": 4.43, "formation_energy_eV_per_atom": -0.547, "band_gap_eV": 0.88, "least_direct_gap_eV": 0.88, "magnetic_order": "none"}, "notes_on_the_results": {"notes": ["Relaxed Cu₂ZnGeS₄: space group I-4, 8 atoms in the primitive cell, 18.42 Å³ per atom, 4.43 g/cm³", "Neighbours: Cu1 has 4 S at 2.27 Å [CuS₄ tetrahedron]. Cu2 has 4 S at 2.29 Å [CuS₄ tetrahedron]. Zn has 4 S at 2.32 Å [ZnS₄ tetrahedron]. Ge has 4 S at 2.26 Å [GeS₄ tetrahedron]. S has 1 Ge at 2.26 Å, 2 Cu at 2.27 and 2.29 Å and 1 Zn at 2.32 Å. The shortest Cu–Cu distance is 3.73 Å, Cu–Zn 3.73 Å, Cu–Ge 3.73 Å and Zn–Ge 3.73 Å.", "Formation energy: −0.547 eV per atom, from fcc Cu (space group Fm-3m), hcp Zn (space group P6_3/mmc), Ge (space group Fd-3m) and orthorhombic S₈ (space group Fddd).", "Magnetism: no moments survive from a start with parallel spins.", "Band gap (SCAN): 0.88 eV, direct, at Γ."]}, "run_times": {"this_calculation": ["VASP, SCAN single point, 2 runs (8 atoms): 3.7 min (32 k-points, spin-polarised, light settings) and 4.3 min (128 k-points) on 4 vCPUs (AMD EPYC).", "The learned potential PET-OMat, finite-difference Hessian to precondition DFT's relaxation (8 atoms): 12 s on 4 vCPUs (Intel Xeon).", "VASP, SCAN relaxation (8 atoms, 75 k-points, 3 steps): 3.0 min on 16 vCPUs (Intel Xeon).", "VASP, SCAN single point with band energies (8 atoms, 128 k-points, bands at 129 k-points): 4.4 min on 16 vCPUs (Intel Xeon).", "Together these used 2.5 vCPU-hours."]}}